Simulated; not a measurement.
{"formula": "Ag2Te2O7", "space_group": "Imma", "property": "surface energy and work function", "of": {"face": "(0 1 1)", "terminations": ["half a plane of O, with O at 0.37 Å beneath it as cut", "half a plane of O, with O at 1.30 Å beneath it as cut"]}, "method": {"name": "r²SCAN on a slab", "program": "dft"}, "notes": ["The cut leaves half of one plane on each side, and a face that ends in a whole plane can have very different values.", "The slab's two sides differ, so its energy and stress are their means, and any pair of numbers is in the order of the terminations.", "The slab is bare and stoichiometric. A learned potential (PET-OMat) chose its cut and starting positions, from which r²SCAN relaxed it, with its middle held.", "The values leave out spin–orbit coupling.", "The remaining notes are on the crystal's structure and ground state.", "r²SCAN puts Cu's and Ag's filled d levels too high, so such a compound's gap is typically 0.8 to 1.5 eV too narrow, and can close."], "caution": "Some of these results are doubtful; see the notes after them.", "values": {"mean_surface_energy_J_per_m2": null, "work_function_eV": null}, "structure": {"cell": {"a": 7.299, "b": 10.229, "c": 7.578}, "sites": [["Ag", "4a", 0, 0, 0], ["Ag", "4c", 0.25, 0.25, 0.25], ["Te", "4b", 0, 0, 0.5], ["Te", "4d", 0.25, 0.25, 0.75], ["O", "4e", 0, 0.25, 0.8394], ["O", "8h", 0, 0.0837, 0.2826], ["O", "16j", 0.2023, 0.1205, 0.5731]], "relaxed_in": "r²SCAN", "starting_structure": "a calculated one from the Materials Project", "slab": {"atoms": 88, "thickness_A": 12.2, "surface_cell": {"a": 7.34, "b": 12.66, "gamma": 89.7}}}, "ground_state": {"method": "r²SCAN", "program": "dft", "energy_above_hull_meV_per_atom": 0, "magnetic_order": "none"}, "notes_on_the_results": {"notes": ["More than 3.5 Å below the face, neighbouring atoms move 0.5 Å against each other as the slab relaxes, so it may no longer be a piece of this crystal. So its figures are unreliable, and none is given as a value.", "The cut breaks 15.1 Ag–O (2.31 to 2.81 Å) and 4.3 Te–O (1.92 to 2.00 Å) bonds per nm², besides 2.2 Ag–O (2.83 Å) contacts, for the two new faces together.", "The remaining notes are on the crystal's structure and ground state.", "Spin–orbit coupling takes the ground state's density of states at the Fermi level from 0.09 to 0.04 per eV per atom."], "on_the_method": {"known_error": "None applies, since it gives no value."}}, "run_times": {"this_property": ["The learned potential PET-OMat, first guess at the structure, which DFT may not use (22 atoms): 9 s on 4 vCPUs (AMD EPYC).", "The learned potential PET-OMat, screening and relaxations of candidate slabs, 3 runs (at most 112 atoms): from 5.3 min (1 face) to 17 min (13 faces) on 16 vCPUs (AMD EPYC), summing to 31 min.", "r²SCAN relaxation in a fixed cell, 7 runs (cell with vacuum): from 1.8 min (44 atoms, 25 k-points, 7 steps) to 10 min (88 atoms, 15 k-points, 13 steps) on 16 vCPUs (Intel Xeon), summing to 41 min.", "r²SCAN single point, 13 runs: from 24 s (22 atoms, 704 k-points) to 10 min (88 atoms, 40 k-points, cell with vacuum) on 16 vCPUs, summing to 52 min.", "Together these used 33 vCPU-hours.", "These runs were for 7 cuts of its faces together."]}}